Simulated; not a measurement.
{"formula": "KScIn2Cl6", "space_group": "R-3", "property": "band gap", "method": {"name": "HSE06, without phonons or spin–orbit coupling, but for the values that name the coupling", "program": "dft"}, "notes": ["Coordinates of k are in the reciprocal axes of the conventional cell."], "caution": "The crystal's structure or ground state is in some doubt; see the notes after the results.", "values": {"band_gap_eV": 4.08, "gap_type": "direct", "valence_top_at": "zone-boundary point k = (0, 0, 1.5)", "conduction_bottom_at": "zone-boundary point k = (0, 0, 1.5)", "least_direct_gap_eV": 4.08, "band_gap_with_spin_orbit_eV": 4.08}, "structure": {"cell": {"a": 7.92, "c": 16.117}, "sites": [["K", "3a", 0, 0, 0], ["Sc", "3b", 0, 0, 0.5], ["In", "6c", 0, 0, 0.2641], ["Cl", "18f", 0.0423, 0.2711, 0.5913]], "relaxed_in": "r²SCAN+rVV10", "starting_structure": "a calculated one from the Alexandria database"}, "ground_state": {"method": "r²SCAN+rVV10", "program": "dft", "energy_above_hull_meV_per_atom": 16, "band_gap_eV": 3.24, "magnetic_order": "none"}, "notes_on_the_results": {"notes": ["The conduction bands are as low at Γ, to within 0.01 eV.", "Spin–orbit coupling doesn't change the gap in r²SCAN on this structure, and so is taken not to change HSE06's.", "The remaining notes are on the crystal's structure and ground state.", "The crystal's relaxation moved far from the starting structure.", "The crystal's relaxation began in space group R3 with 10 atoms in the primitive cell, and ended within 0.03 Å of the higher symmetry of space group R-3."], "on_the_method": {"known_error": "In our tests on ten ionic halides to which it gave 4 to 6 eV, HSE06 was 1.1 to 2.6 eV narrower than the measured band gap."}}, "run_times": {"this_property": ["HSE06 single point with band energies (10 atoms, 3×3×3 k-mesh, bands at 3 k-points): 24 s on 16 vCPUs (Intel Xeon).", "r²SCAN single point, 2 runs (10 atoms): 5 s (50 k-points) and 15 s (162 k-points) on 4 vCPUs.", "r²SCAN single point with band energies, 2 runs (10 atoms, 50 k-points): 9 s (bands at 37 k-points) and 20 s (bands at 46 k-points) on 4 vCPUs.", "r²SCAN+SOC single point with band energies (10 atoms, 50 k-points, with a search for the band edges over many further k-points): 22 s on 16 vCPUs (Intel Xeon).", "Together these used 16 vCPU-minutes.", "Of these, the runs added for a study of the band edges with spin–orbit coupling (methods run: r²SCAN, r²SCAN+SOC) used 9.1 vCPU-minutes.", "A calculation may also rest on runs that weren't added for it."]}}